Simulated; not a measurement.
{"formula": "GeSb2Te4", "space_group": "R3m", "property": "spontaneous polarisation and its reversal", "method": {"name": "r²SCAN+rVV10, with a search for a non-polar structure from which the Berry phase could be followed, at 0 K", "program": "The DFT code, with our own scripts for that search", "known_error": "The error of these figures isn't known, since our tests against measurement counted no such run."}, "notes": ["Of two far references that were found, DFT was given only the one that a learned potential, PET-OMat, chose after relaxing each itself. No value here is the potential's.", "The search can miss a real ferroelectric, as in our tests it did NaNO₂, which reverses by turning its groups.", "The values leave out spin–orbit coupling.", "The remaining notes are on the crystal's structure and ground state.", "Without spin–orbit coupling, a narrow gap in r²SCAN+rVV10 of a compound of Sb, Te, Hg or Tl can be too wide as well as too narrow.", "With spin–orbit coupling a gap in r²SCAN+rVV10 is usually too narrow, so it needn't be nearer the real one than the gap without."], "caution": "Some of these results are doubtful; see the notes after them.", "values": {"spontaneous_polarisation_μC_per_cm2": null, "switching_barrier_upper_bound_meV_per_atom": null, "polar_well_depth_upper_bound_meV_per_atom": null, "ideal_switching_field_upper_bound_MV_per_cm": null}, "structure": {"cell": {"a": 4.243, "c": 41.948}, "sites": [["Ge", "3a", 0, 0, 0], ["Sb", "3a", 0, 0, 0.1452], ["Sb", "3a", 0, 0, 0.5739], ["Te", "3a", 0, 0, 0.2821], ["Te", "3a", 0, 0, 0.4379], ["Te", "3a", 0, 0, 0.7], ["Te", "3a", 0, 0, 0.8603]], "relaxed_in": "r²SCAN+rVV10", "starting_structure": "a calculated one from the Materials Project"}, "ground_state": {"method": "r²SCAN+rVV10", "program": "dft", "energy_above_hull_meV_per_atom": 15, "magnetic_order": "none"}, "notes_on_the_results": {"notes": ["This run failed a check, so its figures are only in these notes, as calculated, and aren't given as values. The non-polar structure that was found is so distant that, without a firm path to it, it says little of the polar well.", "No polarisation or barrier is given. The reference is a non-polar structure halfway to the reversed crystal, but it has no gap, or one under 0.15 eV, in r²SCAN+rVV10 (whose gaps are usually too narrow). Each atom is taken straight to a nearby place of its kind in the reversed copy, so routes on which a group turns far, and most on which layers slide, aren't tried.", "Relaxed with its symmetry held, the reference has space group P-1, and came out 197 meV per atom above the crystal.", "With its own axes and origin, it has a = 4.082 Å, b = 4.112 Å, c = 13.218 Å, alpha = 93.81°, beta = 97.46° and gamma = 94.25°, with Ge at 1a (0, 0, 0), Sb at 2i (0.3483, 0.0339, 0.6538), Te at 1e (0.5, 0.5, 0), Te at 1g (0, 0.5, 0.5) and Te at 2i (0.1004, 0.2209, 0.2188).", "The search found only far references, which take a large shear, or a shift of over 1.2 Å for some atom or 0.56 Å as a root mean square. A real crystal may well not switch by so long a route.", "The remaining notes are on the crystal's structure and ground state.", "Another structure of this formula, one from Alexandria in space group R-3m, lies 7 meV per atom below the crystal."]}, "run_times": {"this_property": ["The learned potential PET-OMat, screening of polarisation-switching paths (7 atoms, 2 paths): 14 s on 4 vCPUs (AMD EPYC).", "r²SCAN+rVV10 relaxation, 3 runs (7 atoms): from 31 s (84 k-points, 19 steps) to 57 s (432 k-points, 9 steps) on 16 vCPUs (AMD EPYC), summing to 2.1 min.", "r²SCAN+rVV10 single point (7 atoms, 432 k-points): 18 s on 16 vCPUs (AMD EPYC).", "Together these used 40 vCPU-minutes."]}}